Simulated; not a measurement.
{"formula": "Hf2Mn4Ga3C3", "space_group": "C2/c", "property": "orbital make-up of the electronic states", "method": {"name": "r²SCAN, with Löwdin's projections of the states", "program": "our DFT code", "known_error": "In our tests on 61 crystals, our DFT code and VASP agreed within 0.05 eV on a centre and 1 point on a share nine times in ten, but another choice of orbitals often changes a share by 10 to 60% of itself, and typically moves a centre by 0.1 eV, or by 0.3 for an early metal's d and 0.7 for a metal's p."}, "notes": ["Our DFT code projects the states on free atoms' orbitals, made orthogonal by Löwdin's method, and our own script averages over energy, so counts and shares are approximate.", "A shell's centre is the mean energy of the middle 80% of its filled states, over all its element's atoms, and its marks are the means around their 10% and 90% points. Its count includes its share of the bonds, so a formally empty shell has one too.", "Energies are from the Fermi level, and states are counted down to −12 eV, or −17 for Hf 5d, Ga 4s, Ga 4p and C 2p. A shell may have gaps between its marks, so its centre is a mean and needn't be a level. Weight in a distant band can pull a mark far out, and the centre too.", "Densities of states are of both spins, and are converged to about 5%, except beside narrow peaks and in dips. Those at the Fermi level are averaged over about 0.1 eV, so beside a steep edge they take in its tail.", "The rest of the states lies in shells that aren't named, such as most elements' outer s, or in no orbital, as between the atoms. Most metals' empty p shells aren't projected on, so their neighbours' counts and shares take in part of that weight.", "These states are calculated without spin–orbit coupling, which would split Hf 5d.", "The remaining notes are on the crystal's structure and ground state.", "r²SCAN can give a metal moments that are too large, or that the real one lacks, and can choose the wrong order."], "values": {"filled_shells": {"Hf 5d": {"electrons_per_atom": 3.0, "centre_eV": null, "lower_mark_eV": null, "upper_mark_eV": -0.6}, "Mn 3d": {"electrons_per_atom": 5.7, "centre_eV": -2.69, "lower_mark_eV": -5.3, "upper_mark_eV": -0.6}, "Ga 4s": {"electrons_per_atom": 1.0, "centre_eV": -7.42, "lower_mark_eV": -10.3, "upper_mark_eV": -3.1}, "Ga 4p": {"electrons_per_atom": 2.4, "centre_eV": -3.97, "lower_mark_eV": null, "upper_mark_eV": -1.2}, "C 2p": {"electrons_per_atom": 3.4, "centre_eV": -4.34, "lower_mark_eV": -6.2, "upper_mark_eV": -1.5}}, "states_at_the_fermi_level_per_eV_per_atom": 0.37, "mean_states_per_eV_per_atom_in_ranges_from_the_fermi_level": {"−1.5 to 0 eV": 0.6, "−0.3 to 0 eV": 0.41, "0 to 0.3 eV": 0.37, "0 to 1.5 eV": 0.4}, "shares_at_the_fermi_level_percent": {"Mn 3d": 55, "Hf 5d": 21, "Ga 4p": 10, "C 2p": 7, "Ga 4s": 1, "the rest": 4}, "states_at_the_fermi_level_per_eV_per_atom_of_its_element": {"Hf 5d": 0.47, "Mn 3d": 0.61, "Ga 4s": 0.021, "Ga 4p": 0.15, "C 2p": 0.1}}, "structure": {"cell": {"a": 8.977, "b": 5.219, "c": 13.185, "beta": 103.11}, "sites": [["Hf", "8f", 0.0468, 0.0834, 0.8891], ["Mn", "8f", 0.1088, 0.4143, 0.0795], ["Mn", "8f", 0.2255, 0.4168, 0.4205], ["Ga", "4e", 0, 0.4554, 0.25], ["Ga", "8f", 0.2314, 0.1494, 0.2498], ["C", "4c", 0.25, 0.25, 0], ["C", "8f", 0.0851, 0.2553, 0.5]], "relaxed_in": "r²SCAN", "starting_structure": "a calculated one from the Open Quantum Materials Database"}, "ground_state": {"method": "r²SCAN", "program": "our DFT code", "energy_above_hull_meV_per_atom": 94, "magnetic_order": "ferrimagnetic"}, "notes_on_the_results": {"notes": ["Part of Hf 5d lies far down, among the s bands, which pull its lower mark down to −9.3 eV, and can pull its centre too, which comes out at −3.39 eV, so neither is given as a value.", "Part of Ga 4p lies far down, among the s bands, which pull its lower mark down to −8.7 eV, so that isn't given as a value.", "Within 1.5 eV of the Fermi level the density of states, per eV and atom and averaged over about 0.1 eV, is highest (0.79) at −0.90 eV. It stays above half of that from −1.73 to −0.12 eV, which reaches beyond those 1.5 eV. Within 1.5 eV of the Fermi level it is lowest (0.28) at +0.75 eV.", "The remaining notes are on the crystal's structure and ground state.", "Its opposed Mn moments are equal, as in an antiferromagnet, and it counts as ferrimagnetic only because no symmetry relates their sites."]}, "run_times": {"this_property": ["Our DFT code, r²SCAN single point with density of states (24 atoms, 192 k-points, 1,125-point k-mesh for the density of states, spin-polarised): 22 min on 16 vCPUs (Intel Xeon)."]}}